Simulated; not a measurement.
{"formula": "Ba2HfS4", "space_group": "P2_1/m", "property": "band gap under pressure", "method": {"name": "r²SCAN+rVV10, from cells of slightly less and more volume with the shape and atoms relaxed, at 0 K", "program": "dft", "known_error": "In our tests of r²SCAN on nine mostly stiff crystals without moments, the gap's dE/d ln V was on average 1.0 eV from the measured one and its dE/dP 7 meV per GPa, though a soft crystal's error per GPa can be many times that."}, "notes": ["The slopes leave out spin–orbit coupling, which can change them.", "The remaining notes are on the crystal's structure and ground state.", "The gap in r²SCAN+rVV10 is typically 20 to 30% too narrow, by our tests."], "structure": {"cell": {"a": 7.15, "b": 6.942, "c": 8.874, "beta": 109.12}, "sites": [["Ba", "2e", 0.2082, 0.25, 0.0475], ["Ba", "2e", 0.2801, 0.25, 0.5693], ["Hf", "2e", 0.7716, 0.25, 0.2027], ["S", "2e", 0.5702, 0.25, 0.3689], ["S", "2e", 0.5964, 0.25, 0.9249], ["S", "4f", 0.0016, 0.008, 0.7342]], "relaxed_in": "r²SCAN+rVV10", "starting_structure": "a calculated one from the Alexandria database"}, "values": {"gap_slope_with_pressure_meV_per_GPa": -53.2, "gap_slope_with_log_volume_eV": 1.64, "least_direct_gap_slope_with_log_volume_eV": 1.64, "hydrostatic_bulk_modulus_GPa": 30.8}, "ground_state": {"method": "r²SCAN+rVV10", "program": "dft", "energy_above_hull_meV_per_atom": 100, "band_gap_eV": 2.86, "band_gap_with_spin_orbit_eV": 2.86, "magnetic_order": "none"}, "notes_on_the_results": {"notes": ["With 2% less and more volume (steps of 0.02 in ln V), and the shape and atoms relaxed, the pressure changes by +0.65 and −0.59 GPa, which is a bulk modulus of 30.8 GPa. Each 1% of volume changes a by 0.43%, b by 0.47% and c by 0.05%, and the angles too.", "The r²SCAN+rVV10 gap changes by −36 meV when squeezed and by +29 meV when stretched, so dE/d ln V is 1.64 eV and dE/dP is −53.2 meV per GPa.", "The gap stays direct, so the least direct gap has nearly the same slope.", "The remaining notes are on the crystal's structure and ground state.", "Another structure of this formula, one from the Materials Project in space group I4/mmm, lies 98 meV per atom below the crystal."]}, "run_times": {"this_property": ["r²SCAN+rVV10 relaxation in a fixed cell, 9 runs (14 atoms, 96 k-points): from 11 s (3 steps) to 46 s (5 steps) on 16 vCPUs, summing to 3.7 min.", "r²SCAN+rVV10 single point with band energies, 3 runs (14 atoms, 24 k-points, bands at 38 k-points): 7 to 10 s each on 16 vCPUs (AMD EPYC), summing to 25 s.", "Together these used 66 vCPU-minutes."]}}